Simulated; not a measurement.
{"material": "amorphous Al₀.₉Mg₀.₁O₁.₄₅ on GaN", "family": "amorphous insulators on GaN and silicon carbide", "design": {"channel": "GaN", "host": "Al", "guest": "Mg", "share": 0.1, "nitrogen": 0}, "what": "one periodic stack of amorphous Al₀.₉Mg₀.₁O₁.₄₅ and GaN(0001), with two interfaces", "formula": "Al48Ga120Mg5H18N120O86", "method": "Quenched from the melt with the learned potential PET-MAD, and partly relaxed in r²SCAN with the channel's inner planes held. The barriers use this stack's line-up, HSE06 edges for the channel, and dielectric-dependent PBE0 edges for the vibrating glass. The channel is two mirrored halves, whose backs are capped with hydrogen and face each other across a gap.", "check_against_measurements": {"summary": "Barriers for holes were compared with 18 photoemission values from three groups, mostly of simple oxides on GaN. A change of insulator within one group's values was 0.63 eV off, against 1.03 eV for predicting no change, but among the metal oxides alone it was hardly better than predicting no change. Barriers for electrons failed the same check (1.6 eV off, no better than no change), and oxynitrides, the interface's own dipole and the other properties are unchecked.", "properties": {"barrier for holes": {"bar": "missed, with an error in a change of 0.63 eV, where 0.5 was allowed and predicting no change gives 1.03", "least_change_taken_as_resolved": "0.65 eV"}}, "failed": {"barrier for electrons": "an error in a change of 1.63 eV, against a bar of 0.50 and 1.60 for predicting no change"}}, "known_limit": "Against 12 measured cases on GaN and SiC, ten of this method's conduction edges were within about 0.8 eV, as often high as low. MgO's was about 3 eV too low, and that of an oxide of Al and Ti 1.5 eV too high. So a change in the barrier for electrons between insulators was no better than predicting none.", "caveats": ["By our own rule, a cell is partly crystallised if its cations' strongest Bragg peak is over half a perfect crystal's. Glassy ones have 0.15 to 0.4 of it, and some lie between.", "The hybrid's gaps of these glasses can miss those of real films by about 2 eV either way. Silica's is 9.9 eV against a measured 8.9 (Afanas'ev and Stesmans, 2000), and MgO's barriers on GaN are 2.3 eV for holes and 0.1 for electrons, against a measured 1.2 and 2.8 (Supardan and colleagues, 2019)."], "against_photoemission": "This very pair wasn't compared. In the check's Al₂O₃ on GaN, the insulator's conduction edge over the channel's valence edge is 0.13 eV above the median of 3 series of measurements (whose values span 0.8 eV), and the barrier for holes is within 0.1 eV of the median of 2 series of measurements (whose values span 0.8 eV). This design may miss by another amount.", "quench_ps": 13.8, "partly_crystallised": false, "strongest_bragg_peak_of_the_cations": 0.21, "barriers_ev": {"electrons": 2.328, "holes": 1.601}, "r2scan_gap_at_one_k_point_ev": 2.12, "largest_force_left_ev_angstrom": 0.107, "structure_from_learned_potential": {"lattice_angstrom": [[9.567, 5.524, 0.0], [-9.567, 5.524, 0.0], [0.0, 0.0, 45.659]], "sites_fractional": [["Ga", 0.9992, 0.4973, 0.6147], ["Ga", 0.1644, 0.8339, 0.6159], ["Ga", 0.9968, 0.9958, 0.6153], ["Ga", 0.1704, 0.3333, 0.6154], ["Ga", 0.3328, 0.6718, 0.6147], ["Ga", 0.3329, 0.169, 0.6118], ["Ga", 0.4964, 0.5009, 0.6159], ["Ga", 0.661, 0.8386, 0.6146], ["Ga", 0.4994, 0.0044, 0.6112], ["Ga", 0.6636, 0.3362, 0.6155], ["Ga", 0.8313, 0.6708, 0.6134], ["Ga", 0.8396, 0.1662, 0.613], ["N", 0.1634, 0.6671, 0.6012], ["N", 0.3297, 0.0, 0.5992], ["N", 0.1619, 0.164, 0.6003], ["N", 0.3326, 0.5032, 0.6014], ["N", 0.4964, 0.8355, 0.599], ["N", 0.4996, 0.3373, 0.6001], ["N", 0.6609, 0.6691, 0.6011], ["N", 0.8326, 0.9966, 0.6], ["N", 0.6719, 0.1727, 0.6012], ["N", 0.8325, 0.5015, 0.6015], ["N", 0.9993, 0.8328, 0.6004], ["N", 0.0047, 0.3337, 0.6], ["Ga", 0.1664, 0.6671, 0.5582], ["Ga", 0.3319, 0.9992, 0.557], ["Ga", 0.1652, 0.1662, 0.5577], ["Ga", 0.3333, 0.5004, 0.5582], ["Ga", 0.4995, 0.8329, 0.557], ["Ga", 0.5004, 0.3344, 0.5575], ["Ga", 0.6652, 0.6669, 0.5581], ["Ga", 0.8334, 0.999, 0.5575], ["Ga", 0.6679, 0.1682, 0.5577], ["Ga", 0.8335, 0.5002, 0.5582], ["Ga", 0.0006, 0.8337, 0.5577], ["Ga", 0.0014, 0.3337, 0.5576], ["N", 0.0, 0.5, 0.5436], ["N", 0.1667, 0.8333, 0.5436], ["N", 0.0, 0.0, 0.5436], ["N", 0.1667, 0.3333, 0.5436], ["N", 0.3333, 0.6667, 0.5436], ["N", 0.3333, 0.1667, 0.5436], ["N", 0.5, 0.5, 0.5436], ["N", 0.6667, 0.8333, 0.5436], ["N", 0.5, 0.0, 0.5436], ["N", 0.6667, 0.3333, 0.5436], ["N", 0.8333, 0.6667, 0.5436], ["N", 0.8333, 0.1667, 0.5436], ["Ga", 0.0, 0.5, 0.5007], ["Ga", 0.1667, 0.8333, 0.5007], ["Ga", 0.0, 0.0, 0.5007], ["Ga", 0.1667, 0.3333, 0.5007], ["Ga", 0.3333, 0.6667, 0.5007], ["Ga", 0.3333, 0.1667, 0.5007], ["Ga", 0.5, 0.5, 0.5007], ["Ga", 0.6667, 0.8333, 0.5007], ["Ga", 0.5, 0.0, 0.5007], ["Ga", 0.6667, 0.3333, 0.5007], ["Ga", 0.8333, 0.6667, 0.5007], ["Ga", 0.8333, 0.1667, 0.5007], ["N", 0.1667, 0.6667, 0.4867], ["N", 0.3333, 1.0, 0.4867], ["N", 0.1667, 0.1667, 0.4867], ["N", 0.3333, 0.5, 0.4867], ["N", 0.5, 0.8333, 0.4867], ["N", 0.5, 0.3333, 0.4867], ["N", 0.6667, 0.6667, 0.4867], ["N", 0.8333, 1.0, 0.4867], ["N", 0.6667, 0.1667, 0.4867], ["N", 0.8333, 0.5, 0.4867], ["N", 0.0, 0.8333, 0.4867], ["N", 1.0, 0.3333, 0.4867], ["Ga", 0.1667, 0.6667, 0.4439], ["Ga", 0.3333, 1.0, 0.4439], ["Ga", 0.1667, 0.1667, 0.4439], ["Ga", 0.3333, 0.5, 0.4439], ["Ga", 0.5, 0.8333, 0.4439], ["Ga", 0.5, 0.3333, 0.4439], ["Ga", 0.6667, 0.6667, 0.4439], ["Ga", 0.8333, 1.0, 0.4439], ["Ga", 0.6667, 0.1667, 0.4439], ["Ga", 0.8333, 0.5, 0.4439], ["Ga", 0.0, 0.8333, 0.4439], ["Ga", 1.0, 0.3333, 0.4439], ["N", 0.0, 0.5, 0.4298], ["N", 0.1667, 0.8333, 0.4298], ["N", 0.0, 0.0, 0.4298], ["N", 0.1667, 0.3333, 0.4298], ["N", 0.3333, 0.6667, 0.4298], ["N", 0.3333, 0.1667, 0.4298], ["N", 0.5, 0.5, 0.4298], ["N", 0.6667, 0.8333, 0.4298], ["N", 0.5, 0.0, 0.4298], ["N", 0.6667, 0.3333, 0.4298], ["N", 0.8333, 0.6667, 0.4298], ["N", 0.8333, 0.1667, 0.4298], ["Ga", 0.0, 0.5, 0.387], ["Ga", 0.1667, 0.8333, 0.387], ["Ga", 0.0, 0.0, 0.387], ["Ga", 0.1667, 0.3333, 0.387], ["Ga", 0.3333, 0.6667, 0.387], ["Ga", 0.3333, 0.1667, 0.387], ["Ga", 0.5, 0.5, 0.387], ["Ga", 0.6667, 0.8333, 0.387], ["Ga", 0.5, 0.0, 0.387], ["Ga", 0.6667, 0.3333, 0.387], ["Ga", 0.8333, 0.6667, 0.387], ["Ga", 0.8333, 0.1667, 0.387], ["N", 0.1667, 0.6667, 0.373], ["N", 0.3333, 1.0, 0.373], ["N", 0.1667, 0.1667, 0.373], ["N", 0.3333, 0.5, 0.373], ["N", 0.5, 0.8333, 0.373], ["N", 0.5, 0.3333, 0.373], ["N", 0.6667, 0.6667, 0.373], ["N", 0.8333, 1.0, 0.373], ["N", 0.6667, 0.1667, 0.373], ["N", 0.8333, 0.5, 0.373], ["N", 0.0, 0.8333, 0.373], ["N", 1.0, 0.3333, 0.373], ["H", 0.3333, 1.0, 0.3506], ["H", 0.1667, 0.1667, 0.3506], ["H", 0.3333, 0.5, 0.3506], ["H", 0.5, 0.8333, 0.3506], ["H", 0.6667, 0.6667, 0.3506], ["H", 0.6667, 0.1667, 0.3506], ["H", 0.8333, 0.5, 0.3506], ["H", 0.0, 0.8333, 0.3506], ["H", 1.0, 0.3333, 0.3506], ["Ga", 0.0036, 0.4964, 0.001], ["Ga", 0.166, 0.826, 0.0018], ["Ga", 0.0057, 0.9986, 0.0002], ["Ga", 0.1606, 0.3282, 0.9978], ["Ga", 0.3378, 0.6691, 0.0018], ["Ga", 0.3365, 0.1727, 0.9999], ["Ga", 0.5063, 0.4997, 0.9987], ["Ga", 0.6684, 0.8311, 0.0], ["Ga", 0.5072, 0.0043, 0.0019], ["Ga", 0.6682, 0.3363, 0.0039], ["Ga", 0.8401, 0.6725, 0.9993], ["Ga", 0.8331, 0.1658, 0.0017], ["N", 0.17, 0.6628, 0.0157], ["N", 0.3343, 0.0006, 0.012], ["N", 0.1682, 0.1679, 0.0141], ["N", 0.3341, 0.4968, 0.011], ["N", 0.5047, 0.8346, 0.0149], ["N", 0.4998, 0.3352, 0.0156], ["N", 0.6696, 0.6666, 0.014], ["N", 0.836, 0.9974, 0.0126], ["N", 0.6695, 0.169, 0.0164], ["N", 0.8398, 0.5052, 0.0133], ["N", 0.004, 0.8341, 0.0152], ["N", 0.0008, 0.3302, 0.0152], ["Ga", 0.1669, 0.6659, 0.0578], ["Ga", 0.3334, 0.0006, 0.0564], ["Ga", 0.1669, 0.1673, 0.0566], ["Ga", 0.3332, 0.4985, 0.0558], ["Ga", 0.501, 0.8334, 0.0574], ["Ga", 0.4993, 0.3337, 0.0576], ["Ga", 0.6669, 0.6664, 0.0567], ["Ga", 0.8338, 0.9994, 0.0565], ["Ga", 0.6673, 0.1668, 0.0581], ["Ga", 0.835, 0.5017, 0.0568], ["Ga", 0.0, 0.8334, 0.0573], ["Ga", 0.0007, 0.333, 0.0573], ["N", 0.0, 0.5, 0.0709], ["N", 0.1667, 0.8333, 0.0709], ["N", 0.0, 0.0, 0.0709], ["N", 0.1667, 0.3333, 0.0709], ["N", 0.3333, 0.6667, 0.0709], ["N", 0.3333, 0.1667, 0.0709], ["N", 0.5, 0.5, 0.0709], ["N", 0.6667, 0.8333, 0.0709], ["N", 0.5, 0.0, 0.0709], ["N", 0.6667, 0.3333, 0.0709], ["N", 0.8333, 0.6667, 0.0709], ["N", 0.8333, 0.1667, 0.0709], ["Ga", 0.0, 0.5, 0.1138], ["Ga", 0.1667, 0.8333, 0.1138], ["Ga", 0.0, 0.0, 0.1138], ["Ga", 0.1667, 0.3333, 0.1138], ["Ga", 0.3333, 0.6667, 0.1138], ["Ga", 0.3333, 0.1667, 0.1138], ["Ga", 0.5, 0.5, 0.1138], ["Ga", 0.6667, 0.8333, 0.1138], ["Ga", 0.5, 0.0, 0.1138], ["Ga", 0.6667, 0.3333, 0.1138], ["Ga", 0.8333, 0.6667, 0.1138], ["Ga", 0.8333, 0.1667, 0.1138], ["N", 0.1667, 0.6667, 0.1278], ["N", 0.3333, 1.0, 0.1278], ["N", 0.1667, 0.1667, 0.1278], ["N", 0.3333, 0.5, 0.1278], ["N", 0.5, 0.8333, 0.1278], ["N", 0.5, 0.3333, 0.1278], ["N", 0.6667, 0.6667, 0.1278], ["N", 0.8333, 1.0, 0.1278], ["N", 0.6667, 0.1667, 0.1278], ["N", 0.8333, 0.5, 0.1278], ["N", 0.0, 0.8333, 0.1278], ["N", 1.0, 0.3333, 0.1278], ["Ga", 0.1667, 0.6667, 0.1706], ["Ga", 0.3333, 1.0, 0.1706], ["Ga", 0.1667, 0.1667, 0.1706], ["Ga", 0.3333, 0.5, 0.1706], ["Ga", 0.5, 0.8333, 0.1706], ["Ga", 0.5, 0.3333, 0.1706], ["Ga", 0.6667, 0.6667, 0.1706], ["Ga", 0.8333, 1.0, 0.1706], ["Ga", 0.6667, 0.1667, 0.1706], ["Ga", 0.8333, 0.5, 0.1706], ["Ga", 0.0, 0.8333, 0.1706], ["Ga", 1.0, 0.3333, 0.1706], ["N", 0.0, 0.5, 0.1847], ["N", 0.1667, 0.8333, 0.1847], ["N", 0.0, 0.0, 0.1847], ["N", 0.1667, 0.3333, 0.1847], ["N", 0.3333, 0.6667, 0.1847], ["N", 0.3333, 0.1667, 0.1847], ["N", 0.5, 0.5, 0.1847], ["N", 0.6667, 0.8333, 0.1847], ["N", 0.5, 0.0, 0.1847], ["N", 0.6667, 0.3333, 0.1847], ["N", 0.8333, 0.6667, 0.1847], ["N", 0.8333, 0.1667, 0.1847], ["Ga", 0.0, 0.5, 0.2275], ["Ga", 0.1667, 0.8333, 0.2275], ["Ga", 0.0, 0.0, 0.2275], ["Ga", 0.1667, 0.3333, 0.2275], ["Ga", 0.3333, 0.6667, 0.2275], ["Ga", 0.3333, 0.1667, 0.2275], ["Ga", 0.5, 0.5, 0.2275], ["Ga", 0.6667, 0.8333, 0.2275], ["Ga", 0.5, 0.0, 0.2275], ["Ga", 0.6667, 0.3333, 0.2275], ["Ga", 0.8333, 0.6667, 0.2275], ["Ga", 0.8333, 0.1667, 0.2275], ["N", 0.1667, 0.6667, 0.2415], ["N", 0.3333, 1.0, 0.2415], ["N", 0.1667, 0.1667, 0.2415], ["N", 0.3333, 0.5, 0.2415], ["N", 0.5, 0.8333, 0.2415], ["N", 0.5, 0.3333, 0.2415], ["N", 0.6667, 0.6667, 0.2415], ["N", 0.8333, 1.0, 0.2415], ["N", 0.6667, 0.1667, 0.2415], ["N", 0.8333, 0.5, 0.2415], ["N", 0.0, 0.8333, 0.2415], ["N", 1.0, 0.3333, 0.2415], ["H", 0.3333, 1.0, 0.2639], ["H", 0.1667, 0.1667, 0.2639], ["H", 0.3333, 0.5, 0.2639], ["H", 0.5, 0.8333, 0.2639], ["H", 0.6667, 0.6667, 0.2639], ["H", 0.6667, 0.1667, 0.2639], ["H", 0.8333, 0.5, 0.2639], ["H", 0.0, 0.8333, 0.2639], ["H", 1.0, 0.3333, 0.2639], ["Al", 0.9313, 0.3133, 0.6748], ["O", 0.207, 0.3167, 0.6552], ["O", 0.707, 0.4548, 0.8183], ["O", 0.2305, 0.2293, 0.8065], ["O", 0.4845, 0.682, 0.9022], ["O", 0.6369, 0.3142, 0.965], ["O", 0.2462, 0.8565, 0.8266], ["O", 0.342, 0.7138, 0.9615], ["Al", 0.0739, 0.3872, 0.8308], ["O", 0.054, 0.9984, 0.9607], ["Al", 0.1394, 0.2868, 0.8871], ["Al", 0.1081, 0.2918, 0.728], ["O", 0.9411, 0.0516, 0.8063], ["Al", 0.967, 0.3183, 0.9404], ["O", 0.2478, 0.3827, 0.754], ["Al", 0.8561, 0.3396, 0.8848], ["Mg", 0.5393, 0.2452, 0.8809], ["O", 0.001, 0.3382, 0.7957], ["O", 0.6847, 0.6674, 0.6991], ["O", 0.8886, 0.7543, 0.8509], ["O", 0.8776, 0.1598, 0.6527], ["O", 0.0839, 0.2478, 0.8502], ["Al", 0.8832, 0.8932, 0.7854], ["Al", 0.6633, 0.4324, 0.7795], ["O", 0.7236, 0.7582, 0.7998], ["Al", 0.6589, 0.0767, 0.8397], ["O", 0.8117, 0.3209, 0.9224], ["Mg", 0.7059, 0.7498, 0.8412], ["O", 0.7344, 0.1168, 0.8035], ["O", 0.3644, 0.7387, 0.8621], ["Al", 0.6861, 0.6742, 0.9433], ["O", 0.4916, 0.4084, 0.7892], ["Al", 0.8605, 0.9972, 0.7347], ["O", 0.6342, 0.7976, 0.9581], ["O", 0.1992, 0.5582, 0.8217], ["O", 0.3235, 0.1559, 0.6523], ["Mg", 0.1567, 0.9858, 0.8893], ["O", 0.0051, 0.9851, 0.6566], ["O", 0.182, 0.8589, 0.7407], ["O", 0.0525, 0.3683, 0.7027], ["Al", 0.4861, 0.0007, 0.7211], ["O", 0.2318, 0.9612, 0.9293], ["O", 0.9943, 0.6315, 0.8174], ["O", 0.3286, 0.5427, 0.7041], ["O", 0.4938, 0.1648, 0.7063], ["O", 0.2082, 0.2391, 0.7043], ["O", 0.5254, 0.1742, 0.9229], ["O", 0.1796, 0.8592, 0.6559], ["O", 0.5899, 0.9489, 0.701], ["O", 0.112, 0.6589, 0.7028], ["Al", 0.6723, 0.5328, 0.6723], ["Al", 0.5837, 0.1114, 0.7854], ["Mg", 0.0589, 0.5379, 0.7881], ["O", 0.4999, 0.495, 0.6574], ["O", 0.1064, 0.7502, 0.9641], ["Al", 0.1708, 0.1633, 0.9439], ["O", 0.2296, 0.6234, 0.7588], ["O", 0.551, 0.0092, 0.9626], ["Al", 0.5276, 0.4095, 0.8284], ["O", 0.2833, 0.1448, 0.7541], ["Al", 0.1631, 0.1321, 0.6702], ["Al", 0.5108, 0.3298, 0.9414], ["Al", 0.3307, 0.5623, 0.7427], ["O", 0.9666, 0.5819, 0.7536], ["O", 0.9933, 0.8047, 0.9062], ["Al", 0.3397, 0.015, 0.6685], ["Al", 0.5936, 0.7815, 0.7802], ["Al", 0.2986, 0.6066, 0.8895], ["O", 0.9547, 0.7677, 0.7049], ["O", 0.4828, 0.0087, 0.6513], ["O", 0.8237, 0.1872, 0.9622], ["O", 0.699, 0.6544, 0.9051], ["Al", 0.1364, 0.6834, 0.7399], ["Al", 0.1422, 0.8317, 0.6972], ["Al", 0.1678, 0.6463, 0.9465], ["Al", 0.8637, 0.6016, 0.7264], ["O", 0.344, 0.6938, 0.6549], ["O", 0.0449, 0.4818, 0.9616], ["Al", 0.3521, 0.4204, 0.683], ["O", 0.1542, 0.1555, 0.9057], ["O", 0.4417, 0.2446, 0.8442], ["Al", 0.3188, 0.2978, 0.7759], ["Al", 0.5065, 0.8429, 0.9463], ["O", 0.8398, 0.966, 0.6977], ["Al", 0.5883, 0.569, 0.7293], ["O", 0.6413, 0.8844, 0.6531], ["O", 0.4729, 0.781, 0.8039], ["O", 0.4995, 0.993, 0.7577], ["O", 0.044, 0.8871, 0.7938], ["O", 0.2203, 0.0312, 0.6968], ["Mg", 0.1803, 0.5618, 0.6804], ["Al", 0.3917, 0.004, 0.9141], ["Al", 0.8952, 0.1643, 0.7862], ["O", 0.4632, 0.3959, 0.7134], ["Al", 0.3482, 0.0461, 0.8396], ["O", 0.7175, 0.5633, 0.7516], ["O", 0.6579, 0.9254, 0.8566], ["O", 0.3613, 0.0302, 0.878], ["Al", 0.0472, 0.8468, 0.9426], ["O", 0.1104, 0.2778, 0.9578], ["O", 0.2976, 0.448, 0.8858], ["O", 0.0073, 0.4657, 0.6539], ["O", 0.9713, 0.9432, 0.7493], ["O", 0.7525, 0.4692, 0.7013], ["O", 0.1464, 0.0047, 0.8455], ["Al", 0.0595, 0.8111, 0.827], ["Al", 0.8566, 0.8186, 0.6818], ["Al", 0.7422, 0.0326, 0.6777], ["O", 0.5555, 0.5511, 0.8519], ["O", 0.6955, 0.1996, 0.8684], ["O", 0.6477, 0.3606, 0.6555], ["O", 0.0079, 0.3127, 0.9024], ["O", 0.7619, 0.2134, 0.6908], ["O", 0.8504, 0.7243, 0.9599], ["Al", 0.5222, 0.8356, 0.8809], ["O", 0.4855, 0.9085, 0.9121], ["Al", 0.3227, 0.7386, 0.8243], ["O", 0.5009, 0.3811, 0.9053], ["Al", 0.3475, 0.1958, 0.7174], ["Al", 0.6596, 0.292, 0.6903], ["Al", 0.853, 0.6747, 0.8865], ["Al", 0.6737, 0.1958, 0.9451], ["Al", 0.0974, 0.1196, 0.8277], ["O", 0.9416, 0.4003, 0.8499], ["O", 0.5105, 0.6457, 0.7519], ["O", 0.3413, 0.2294, 0.9602], ["Al", 0.8629, 0.5071, 0.8392], ["Al", 0.4702, 0.8552, 0.6706], ["O", 0.1821, 0.6258, 0.9103], ["O", 0.8084, 0.683, 0.6533], ["O", 0.643, 0.275, 0.7701], ["O", 0.9519, 0.173, 0.7474], ["Al", 0.1352, 0.9637, 0.7597], ["O", 0.5044, 0.062, 0.822], ["O", 0.3478, 0.8914, 0.6963], ["O", 0.7409, 0.9281, 0.763], ["O", 0.5564, 0.5085, 0.9588], ["Al", 0.5052, 0.53, 0.8897], ["O", 0.8247, 0.504, 0.8776]]}, "structure_after_r2scan": {"lattice_angstrom": [[9.567, 5.524, 0.0], [-9.567, 5.524, 0.0], [0.0, 0.0, 45.659]], "sites_fractional": [["Ga", 0.9987, 0.4961, 0.6147], ["Ga", 0.1639, 0.8333, 0.6159], ["Ga", 0.9963, 0.9953, 0.6153], ["Ga", 0.1697, 0.3323, 0.6155], ["Ga", 0.3322, 0.6711, 0.6147], ["Ga", 0.3322, 0.1681, 0.6118], ["Ga", 0.4955, 0.5, 0.616], ["Ga", 0.6604, 0.838, 0.6147], ["Ga", 0.4986, 0.0032, 0.6113], ["Ga", 0.6631, 0.3357, 0.6155], ["Ga", 0.8305, 0.6701, 0.6136], ["Ga", 0.8388, 0.1654, 0.6131], ["N", 0.1628, 0.6665, 0.6012], ["N", 0.3292, 0.9994, 0.5992], ["N", 0.1616, 0.1634, 0.6002], ["N", 0.332, 0.5024, 0.6014], ["N", 0.496, 0.8349, 0.5989], ["N", 0.4988, 0.3364, 0.6001], ["N", 0.6601, 0.6684, 0.6011], ["N", 0.8321, 0.996, 0.6], ["N", 0.6711, 0.1719, 0.6013], ["N", 0.8321, 0.5011, 0.6015], ["N", 0.9988, 0.8323, 0.6004], ["N", 0.004, 0.3324, 0.6], ["Ga", 0.1663, 0.6671, 0.5584], ["Ga", 0.3319, 0.9992, 0.5572], ["Ga", 0.1651, 0.1662, 0.5577], ["Ga", 0.3333, 0.5003, 0.5584], ["Ga", 0.4995, 0.8328, 0.5571], ["Ga", 0.5003, 0.3344, 0.5576], ["Ga", 0.6651, 0.6669, 0.5582], ["Ga", 0.8334, 0.9989, 0.5577], ["Ga", 0.6679, 0.1683, 0.5579], ["Ga", 0.8335, 0.5002, 0.5583], ["Ga", 0.0005, 0.8336, 0.5579], ["Ga", 0.0014, 0.3336, 0.5577], ["N", 0.0, 0.5, 0.5436], ["N", 0.1667, 0.8333, 0.5436], ["N", 0.0, 0.0, 0.5436], ["N", 0.1667, 0.3333, 0.5436], ["N", 0.3333, 0.6667, 0.5436], ["N", 0.3333, 0.1667, 0.5436], ["N", 0.5, 0.5, 0.5436], ["N", 0.6667, 0.8333, 0.5436], ["N", 0.5, 0.0, 0.5436], ["N", 0.6667, 0.3333, 0.5436], ["N", 0.8333, 0.6667, 0.5436], ["N", 0.8333, 0.1667, 0.5436], ["Ga", 0.0, 0.5, 0.5007], ["Ga", 0.1667, 0.8333, 0.5007], ["Ga", 0.0, 0.0, 0.5007], ["Ga", 0.1667, 0.3333, 0.5007], ["Ga", 0.3333, 0.6667, 0.5007], ["Ga", 0.3333, 0.1667, 0.5007], ["Ga", 0.5, 0.5, 0.5007], ["Ga", 0.6667, 0.8333, 0.5007], ["Ga", 0.5, 0.0, 0.5007], ["Ga", 0.6667, 0.3333, 0.5007], ["Ga", 0.8333, 0.6667, 0.5007], ["Ga", 0.8333, 0.1667, 0.5007], ["N", 0.1667, 0.6667, 0.4867], ["N", 0.3333, 1.0, 0.4867], ["N", 0.1667, 0.1667, 0.4867], ["N", 0.3333, 0.5, 0.4867], ["N", 0.5, 0.8333, 0.4867], ["N", 0.5, 0.3333, 0.4867], ["N", 0.6667, 0.6667, 0.4867], ["N", 0.8333, 1.0, 0.4867], ["N", 0.6667, 0.1667, 0.4867], ["N", 0.8333, 0.5, 0.4867], ["N", 0.0, 0.8333, 0.4867], ["N", 1.0, 0.3333, 0.4867], ["Ga", 0.1667, 0.6667, 0.4439], ["Ga", 0.3333, 1.0, 0.4439], ["Ga", 0.1667, 0.1667, 0.4439], ["Ga", 0.3333, 0.5, 0.4439], ["Ga", 0.5, 0.8333, 0.4439], ["Ga", 0.5, 0.3333, 0.4439], ["Ga", 0.6667, 0.6667, 0.4439], ["Ga", 0.8333, 1.0, 0.4439], ["Ga", 0.6667, 0.1667, 0.4439], ["Ga", 0.8333, 0.5, 0.4439], ["Ga", 0.0, 0.8333, 0.4439], ["Ga", 1.0, 0.3333, 0.4439], ["N", 0.0, 0.5, 0.4298], ["N", 0.1667, 0.8333, 0.4298], ["N", 0.0, 0.0, 0.4298], ["N", 0.1667, 0.3333, 0.4298], ["N", 0.3333, 0.6667, 0.4298], ["N", 0.3333, 0.1667, 0.4298], ["N", 0.5, 0.5, 0.4298], ["N", 0.6667, 0.8333, 0.4298], ["N", 0.5, 0.0, 0.4298], ["N", 0.6667, 0.3333, 0.4298], ["N", 0.8333, 0.6667, 0.4298], ["N", 0.8333, 0.1667, 0.4298], ["Ga", 0.0, 0.5, 0.387], ["Ga", 0.1667, 0.8333, 0.387], ["Ga", 0.0, 0.0, 0.387], ["Ga", 0.1667, 0.3333, 0.387], ["Ga", 0.3333, 0.6667, 0.387], ["Ga", 0.3333, 0.1667, 0.387], ["Ga", 0.5, 0.5, 0.387], ["Ga", 0.6667, 0.8333, 0.387], ["Ga", 0.5, 0.0, 0.387], ["Ga", 0.6667, 0.3333, 0.387], ["Ga", 0.8333, 0.6667, 0.387], ["Ga", 0.8333, 0.1667, 0.387], ["N", 0.1667, 0.6667, 0.373], ["N", 0.3333, 1.0, 0.373], ["N", 0.1667, 0.1667, 0.373], ["N", 0.3333, 0.5, 0.373], ["N", 0.5, 0.8333, 0.373], ["N", 0.5, 0.3333, 0.373], ["N", 0.6667, 0.6667, 0.373], ["N", 0.8333, 1.0, 0.373], ["N", 0.6667, 0.1667, 0.373], ["N", 0.8333, 0.5, 0.373], ["N", 0.0, 0.8333, 0.373], ["N", 1.0, 0.3333, 0.373], ["H", 0.3333, 1.0, 0.3506], ["H", 0.1667, 0.1667, 0.3506], ["H", 0.3333, 0.5, 0.3506], ["H", 0.5, 0.8333, 0.3506], ["H", 0.6667, 0.6667, 0.3506], ["H", 0.6667, 0.1667, 0.3506], ["H", 0.8333, 0.5, 0.3506], ["H", 0.0, 0.8333, 0.3506], ["H", 1.0, 0.3333, 0.3506], ["Ga", 0.0031, 0.4967, 0.0004], ["Ga", 0.165, 0.8258, 0.0012], ["Ga", 0.005, 0.9985, 0.9998], ["Ga", 0.1597, 0.3283, 0.9973], ["Ga", 0.3371, 0.6692, 0.0012], ["Ga", 0.3356, 0.1729, 0.9994], ["Ga", 0.5058, 0.4994, 0.9981], ["Ga", 0.6677, 0.8306, 0.9993], ["Ga", 0.5068, 0.0039, 0.0011], ["Ga", 0.6671, 0.3355, 0.0032], ["Ga", 0.8393, 0.6724, 0.9987], ["Ga", 0.8328, 0.1663, 0.0009], ["N", 0.1694, 0.6629, 0.0154], ["N", 0.3339, 0.0006, 0.0117], ["N", 0.1675, 0.1681, 0.0139], ["N", 0.3338, 0.497, 0.0108], ["N", 0.5045, 0.8344, 0.0146], ["N", 0.4993, 0.335, 0.0154], ["N", 0.669, 0.6665, 0.0137], ["N", 0.8351, 0.9974, 0.0123], ["N", 0.669, 0.1687, 0.016], ["N", 0.8389, 0.5047, 0.0129], ["N", 0.0034, 0.8339, 0.015], ["N", 0.0003, 0.3307, 0.0149], ["Ga", 0.1668, 0.6659, 0.0574], ["Ga", 0.3333, 0.0006, 0.0561], ["Ga", 0.1668, 0.1673, 0.0564], ["Ga", 0.3331, 0.4984, 0.0555], ["Ga", 0.501, 0.8334, 0.0571], ["Ga", 0.4992, 0.3338, 0.0573], ["Ga", 0.667, 0.6664, 0.0564], ["Ga", 0.8337, 0.9994, 0.0562], ["Ga", 0.6673, 0.1669, 0.0578], ["Ga", 0.835, 0.5018, 0.0564], ["Ga", 0.9999, 0.8334, 0.057], ["Ga", 0.0007, 0.3331, 0.0569], ["N", 0.0, 0.5, 0.0709], ["N", 0.1667, 0.8333, 0.0709], ["N", 0.0, 0.0, 0.0709], ["N", 0.1667, 0.3333, 0.0709], ["N", 0.3333, 0.6667, 0.0709], ["N", 0.3333, 0.1667, 0.0709], ["N", 0.5, 0.5, 0.0709], ["N", 0.6667, 0.8333, 0.0709], ["N", 0.5, 0.0, 0.0709], ["N", 0.6667, 0.3333, 0.0709], ["N", 0.8333, 0.6667, 0.0709], ["N", 0.8333, 0.1667, 0.0709], ["Ga", 0.0, 0.5, 0.1138], ["Ga", 0.1667, 0.8333, 0.1138], ["Ga", 0.0, 0.0, 0.1138], ["Ga", 0.1667, 0.3333, 0.1138], ["Ga", 0.3333, 0.6667, 0.1138], ["Ga", 0.3333, 0.1667, 0.1138], ["Ga", 0.5, 0.5, 0.1138], ["Ga", 0.6667, 0.8333, 0.1138], ["Ga", 0.5, 0.0, 0.1138], ["Ga", 0.6667, 0.3333, 0.1138], ["Ga", 0.8333, 0.6667, 0.1138], ["Ga", 0.8333, 0.1667, 0.1138], ["N", 0.1667, 0.6667, 0.1278], ["N", 0.3333, 1.0, 0.1278], ["N", 0.1667, 0.1667, 0.1278], ["N", 0.3333, 0.5, 0.1278], ["N", 0.5, 0.8333, 0.1278], ["N", 0.5, 0.3333, 0.1278], ["N", 0.6667, 0.6667, 0.1278], ["N", 0.8333, 1.0, 0.1278], ["N", 0.6667, 0.1667, 0.1278], ["N", 0.8333, 0.5, 0.1278], ["N", 0.0, 0.8333, 0.1278], ["N", 1.0, 0.3333, 0.1278], ["Ga", 0.1667, 0.6667, 0.1706], ["Ga", 0.3333, 1.0, 0.1706], ["Ga", 0.1667, 0.1667, 0.1706], ["Ga", 0.3333, 0.5, 0.1706], ["Ga", 0.5, 0.8333, 0.1706], ["Ga", 0.5, 0.3333, 0.1706], ["Ga", 0.6667, 0.6667, 0.1706], ["Ga", 0.8333, 1.0, 0.1706], ["Ga", 0.6667, 0.1667, 0.1706], ["Ga", 0.8333, 0.5, 0.1706], ["Ga", 0.0, 0.8333, 0.1706], ["Ga", 1.0, 0.3333, 0.1706], ["N", 0.0, 0.5, 0.1847], ["N", 0.1667, 0.8333, 0.1847], ["N", 0.0, 0.0, 0.1847], ["N", 0.1667, 0.3333, 0.1847], ["N", 0.3333, 0.6667, 0.1847], ["N", 0.3333, 0.1667, 0.1847], ["N", 0.5, 0.5, 0.1847], ["N", 0.6667, 0.8333, 0.1847], ["N", 0.5, 0.0, 0.1847], ["N", 0.6667, 0.3333, 0.1847], ["N", 0.8333, 0.6667, 0.1847], ["N", 0.8333, 0.1667, 0.1847], ["Ga", 0.0, 0.5, 0.2275], ["Ga", 0.1667, 0.8333, 0.2275], ["Ga", 0.0, 0.0, 0.2275], ["Ga", 0.1667, 0.3333, 0.2275], ["Ga", 0.3333, 0.6667, 0.2275], ["Ga", 0.3333, 0.1667, 0.2275], ["Ga", 0.5, 0.5, 0.2275], ["Ga", 0.6667, 0.8333, 0.2275], ["Ga", 0.5, 0.0, 0.2275], ["Ga", 0.6667, 0.3333, 0.2275], ["Ga", 0.8333, 0.6667, 0.2275], ["Ga", 0.8333, 0.1667, 0.2275], ["N", 0.1667, 0.6667, 0.2415], ["N", 0.3333, 1.0, 0.2415], ["N", 0.1667, 0.1667, 0.2415], ["N", 0.3333, 0.5, 0.2415], ["N", 0.5, 0.8333, 0.2415], ["N", 0.5, 0.3333, 0.2415], ["N", 0.6667, 0.6667, 0.2415], ["N", 0.8333, 1.0, 0.2415], ["N", 0.6667, 0.1667, 0.2415], ["N", 0.8333, 0.5, 0.2415], ["N", 0.0, 0.8333, 0.2415], ["N", 1.0, 0.3333, 0.2415], ["H", 0.3333, 1.0, 0.2639], ["H", 0.1667, 0.1667, 0.2639], ["H", 0.3333, 0.5, 0.2639], ["H", 0.5, 0.8333, 0.2639], ["H", 0.6667, 0.6667, 0.2639], ["H", 0.6667, 0.1667, 0.2639], ["H", 0.8333, 0.5, 0.2639], ["H", 0.0, 0.8333, 0.2639], ["H", 1.0, 0.3333, 0.2639], ["Al", 0.9301, 0.3121, 0.6751], ["O", 0.2076, 0.3157, 0.655], ["O", 0.7044, 0.4525, 0.8184], ["O", 0.2281, 0.227, 0.8063], ["O", 0.4837, 0.6812, 0.9018], ["O", 0.6343, 0.312, 0.9644], ["O", 0.2449, 0.8537, 0.8264], ["O", 0.3408, 0.7138, 0.961], ["Al", 0.0725, 0.3854, 0.8304], ["O", 0.0525, 0.9982, 0.9605], ["Al", 0.1376, 0.2857, 0.8867], ["Al", 0.1066, 0.2897, 0.7281], ["O", 0.9392, 0.0492, 0.806], ["Al", 0.9654, 0.3191, 0.9396], ["O", 0.2471, 0.3811, 0.7537], ["Al", 0.8544, 0.3386, 0.8842], ["Mg", 0.5358, 0.2431, 0.8802], ["O", 0.9999, 0.3358, 0.7954], ["O", 0.6825, 0.6661, 0.6992], ["O", 0.8879, 0.7529, 0.8506], ["O", 0.8754, 0.1589, 0.6528], ["O", 0.0823, 0.2463, 0.8499], ["Al", 0.8816, 0.8902, 0.7853], ["Al", 0.6621, 0.431, 0.7796], ["O", 0.7224, 0.7536, 0.7993], ["Al", 0.6571, 0.0763, 0.8395], ["O", 0.8101, 0.321, 0.9219], ["Mg", 0.7045, 0.7471, 0.8406], ["O", 0.7325, 0.1158, 0.8033], ["O", 0.3647, 0.7383, 0.8619], ["Al", 0.6843, 0.6723, 0.9427], ["O", 0.4901, 0.4064, 0.789], ["Al", 0.8589, 0.9951, 0.7349], ["O", 0.6323, 0.7959, 0.9576], ["O", 0.1985, 0.5561, 0.8215], ["O", 0.3212, 0.1535, 0.6522], ["Mg", 0.1543, 0.9848, 0.8888], ["O", 0.0036, 0.9841, 0.6564], ["O", 0.18, 0.8575, 0.7406], ["O", 0.0517, 0.3663, 0.7027], ["Al", 0.4843, 0.9999, 0.7212], ["O", 0.2298, 0.9607, 0.929], ["O", 0.9918, 0.6287, 0.8169], ["O", 0.3285, 0.5427, 0.7041], ["O", 0.4918, 0.1634, 0.7059], ["O", 0.2073, 0.2382, 0.7043], ["O", 0.5226, 0.1726, 0.9224], ["O", 0.1794, 0.859, 0.6559], ["O", 0.5882, 0.948, 0.7011], ["O", 0.112, 0.6585, 0.7027], ["Al", 0.6707, 0.532, 0.6726], ["Al", 0.5818, 0.1103, 0.7853], ["Mg", 0.0582, 0.5356, 0.7879], ["O", 0.4984, 0.4929, 0.6573], ["O", 0.1056, 0.7507, 0.9635], ["Al", 0.1684, 0.1634, 0.9436], ["O", 0.2289, 0.6222, 0.7586], ["O", 0.5508, 0.0082, 0.9619], ["Al", 0.5247, 0.4067, 0.8283], ["O", 0.2812, 0.1432, 0.7541], ["Al", 0.1615, 0.1306, 0.6704], ["Al", 0.5081, 0.3279, 0.9409], ["Al", 0.33, 0.5611, 0.7428], ["O", 0.9659, 0.5789, 0.7532], ["O", 0.9901, 0.805, 0.906], ["Al", 0.3389, 0.0142, 0.6687], ["Al", 0.5925, 0.7783, 0.7803], ["Al", 0.2979, 0.6059, 0.889], ["O", 0.9531, 0.7653, 0.7046], ["O", 0.4805, 0.0062, 0.6513], ["O", 0.8225, 0.1879, 0.9616], ["O", 0.6972, 0.6518, 0.9046], ["Al", 0.1358, 0.6824, 0.7399], ["Al", 0.1411, 0.8309, 0.6972], ["Al", 0.1668, 0.647, 0.9458], ["Al", 0.8625, 0.6008, 0.7266], ["O", 0.3428, 0.6932, 0.6548], ["O", 0.0438, 0.4827, 0.961], ["Al", 0.3515, 0.4197, 0.6832], ["O", 0.1508, 0.1541, 0.9055], ["O", 0.4373, 0.2417, 0.8439], ["Al", 0.3171, 0.2962, 0.7759], ["Al", 0.5053, 0.8417, 0.9455], ["O", 0.8391, 0.965, 0.6978], ["Al", 0.5868, 0.567, 0.7294], ["O", 0.6402, 0.885, 0.6529], ["O", 0.4715, 0.7778, 0.8038], ["O", 0.4969, 0.9919, 0.7577], ["O", 0.0427, 0.8851, 0.7938], ["O", 0.2195, 0.0302, 0.6968], ["Mg", 0.1797, 0.5606, 0.6806], ["Al", 0.3892, 0.0025, 0.9136], ["Al", 0.8932, 0.1621, 0.7861], ["O", 0.4632, 0.3943, 0.713], ["Al", 0.3452, 0.0436, 0.8392], ["O", 0.7159, 0.5614, 0.7516], ["O", 0.6585, 0.9263, 0.8565], ["O", 0.3584, 0.028, 0.8776], ["Al", 0.0452, 0.8466, 0.9422], ["O", 0.1087, 0.2786, 0.9575], ["O", 0.2961, 0.4468, 0.8857], ["O", 0.0075, 0.4635, 0.6537], ["O", 0.9704, 0.9417, 0.7493], ["O", 0.7524, 0.4694, 0.7012], ["O", 0.1437, 0.0023, 0.8452], ["Al", 0.0585, 0.8081, 0.8267], ["Al", 0.8544, 0.817, 0.6821], ["Al", 0.7409, 0.0315, 0.6781], ["O", 0.5528, 0.5488, 0.8515], ["O", 0.6931, 0.1988, 0.8683], ["O", 0.6483, 0.361, 0.6554], ["O", 0.0064, 0.3121, 0.9019], ["O", 0.7602, 0.2128, 0.6907], ["O", 0.8485, 0.7235, 0.9595], ["Al", 0.5224, 0.8356, 0.8806], ["O", 0.4841, 0.9081, 0.9116], ["Al", 0.3219, 0.7366, 0.8241], ["O", 0.4977, 0.3791, 0.9049], ["Al", 0.3463, 0.1946, 0.7175], ["Al", 0.6587, 0.2921, 0.6905], ["Al", 0.8517, 0.6741, 0.8861], ["Al", 0.672, 0.1949, 0.9442], ["Al", 0.0952, 0.1175, 0.8275], ["O", 0.94, 0.3984, 0.8494], ["O", 0.5096, 0.6445, 0.7517], ["O", 0.3389, 0.2287, 0.9599], ["Al", 0.8614, 0.5053, 0.8389], ["Al", 0.469, 0.8538, 0.6709], ["O", 0.1814, 0.6261, 0.9097], ["O", 0.8051, 0.6824, 0.6532], ["O", 0.6412, 0.2736, 0.7699], ["O", 0.9502, 0.1711, 0.7474], ["Al", 0.1337, 0.962, 0.7599], ["O", 0.5023, 0.061, 0.8218], ["O", 0.3468, 0.8906, 0.6962], ["O", 0.7389, 0.9249, 0.763], ["O", 0.5549, 0.5069, 0.9584], ["Al", 0.5033, 0.5284, 0.8892], ["O", 0.8256, 0.5044, 0.8775]]}, "definitions": "The barrier for holes is the channel's valence edge less the insulator's, and that for electrons is the insulator's conduction edge less the channel's. By our own rule, the glass's valence edge passes over one filled level for every 20 anions, which in oxides usually puts it 0.2 to 0.7 eV under the highest, and with nitrogen can put it further. Its conduction edge passes over up to as many empty levels that are spread over fewer than ten atoms.", "run_times": ["r²SCAN and HSE06 on the channel's crystal (4 atoms): 11 s on 16 vCPUs (Intel Xeon).", "melt, quench and vibrations of the glass with PET-MAD, 6 runs (125 atoms): 3,907 to 4,171 s each on 4 vCPUs (AMD EPYC).", "r²SCAN relaxation of the glass in the DFT code, 6 runs (125 atoms): 93 to 195 s each on 16 vCPUs (AMD EPYC).", "levels of the glass in the DFT code, once with HSE06 and twice with dielectric-dependent PBE0, 6 runs (125 atoms): 194 to 330 s each on 16 vCPUs (AMD EPYC).", "melt and quench of the insulator on the channel with PET-MAD, 10 runs (307 atoms): 733 to 1,926 s each on 16 vCPUs (AMD EPYC, Intel Xeon).", "r²SCAN relaxation of the stack in the DFT code, 10 runs (397 atoms): 263 to 582 s each on 16 vCPUs (AMD EPYC, Intel Xeon)."]}